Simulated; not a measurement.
{"formula": "FeNi7", "space_group": "Fm-3m", "property": "surface energy and work function", "of": {"face": "(1 1 0)", "terminations": ["FeNi3, with 4 Ni at 1.24 Å beneath it as cut", "4 Ni, with FeNi3 at 1.24 Å beneath it as cut"]}, "method": {"name": "r²SCAN on a slab", "program": "dft", "known_error": "In our r²SCAN tests on four faces of Fe and Ni, work functions were 0.25 to 1.0 eV too low, and Fe's mean surface energy matched measurement; other magnets' are untested."}, "notes": ["The slab was started in the crystal's magnetic order, and no other was tried at the face.", "The surface stress is rough: in our test on one face of a metal, it went from 0.8 to 1.9 N/m with the mesh and the thickness.", "The moments are sizes, for each element's outermost atoms, however deep those lie. Each is within a sphere whose radius is about 0.4 of its atom's shortest bond, so a change in that bond at the face changes the value by that alone.", "The cut breaks 52.1 Ni–Ni (2.47 Å) and 17.4 Fe–Ni (2.47 Å) bonds per nm², for the two new faces together.", "The slab's two sides differ, so its energy and stress are their means, and any pair of numbers is in the order of the terminations.", "The slab is bare and stoichiometric. A learned potential (PET-OMat) chose its cut and starting positions, from which r²SCAN relaxed it, with its middle held. A reconstruction may have been missed, and no other thickness was tried.", "The remaining notes are on the crystal's structure and ground state.", "r²SCAN puts the magnetic metals Cr, Fe and Co too low in energy beside many of their compounds, so one that has been made can seem unstable, most of all where that element is among its competing phases.", "r²SCAN can give a metal moments that are too large, or that the real one lacks, and can choose the wrong order."], "structure": {"cell": {"a": 6.991}, "sites": [["Fe", "4a", 0, 0, 0], ["Ni", "4b", 0.5, 0.5, 0.5], ["Ni", "24d", 0, 0.25, 0.25]], "relaxed_in": "r²SCAN", "starting_structure": "a calculated one from the Alexandria database", "slab": {"atoms": 40, "thickness_A": 12.4, "surface_cell": {"a": 4.94, "b": 6.99, "gamma": 90.0}}}, "values": {"mean_surface_energy_J_per_m2": 2.54, "work_function_eV": [4.15, 4.3], "mean_tensile_surface_stress_averaged_over_directions_N_per_m": 1.6, "outer_atoms_move_out_from_slab_middle_A": [{"Fe": -0.05, "Ni": -0.12}, {"Ni": -0.1}], "moment_within_spheres_of_topmost_atoms_μB": [{"Fe": 3.3, "Ni": 0.9}, {"Fe": 3.12, "Ni": 0.9}], "their_moment_within_spheres_in_the_crystal_μB": [{"Fe": 3.13, "Ni": 0.78}, {"Fe": 3.13, "Ni": 0.78}]}, "ground_state": {"method": "r²SCAN", "program": "dft", "energy_above_hull_meV_per_atom": 17, "magnetic_order": "ferromagnetic"}, "notes_on_the_results": {"notes": ["Another cut of this face gives 2.56 J/m²."]}, "run_times": {"this_property": ["The learned potential PET-OMat, first guess at the structure, which DFT may not use (8 atoms): 9 s on 4 vCPUs (AMD EPYC).", "The learned potential PET-OMat, screening and relaxations of candidate slabs, 3 runs (at most 96 atoms): from 18 s (1 face) to 41 s (7 faces) on 16 vCPUs, summing to 99 s.", "r²SCAN relaxation in a fixed cell, 2 runs (24 atoms, 64 k-points, spin-polarised, cell with vacuum, 4 steps): 2.8 to 5.3 min each on 4 vCPUs (Intel Xeon).", "r²SCAN single point, 5 runs (spin-polarised): from 2.1 min (24 atoms, 121 k-points, cell with vacuum) to 15 min (8 atoms, 2,376 k-points) on 4 vCPUs, summing to 25 min.", "r²SCAN relaxation in a fixed cell, 2 runs (40 atoms, 48 k-points, spin-polarised, cell with vacuum, 4 steps): 2.4 to 5.1 min each on 16 vCPUs.", "r²SCAN single point, 2 runs (40 atoms, 88 k-points, spin-polarised, cell with vacuum): 3.2 min each on 16 vCPUs (AMD EPYC).", "Together these used 6.4 vCPU-hours.", "These runs were for 4 cuts of its faces together."]}}